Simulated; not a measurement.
{"formula": "Cs2RbTaTe4", "space_group": "I-42m", "property": "orbital make-up of the electronic states", "method": {"name": "r²SCAN+rVV10, with Löwdin's projections of the states", "program": "our DFT code", "known_error": "In our tests on 61 crystals, our DFT code and VASP agreed within 0.05 eV on a centre and 1 point on a share nine times in ten, but another choice of orbitals often changes a share by 10 to 60% of itself, and typically moves a centre by 0.1 eV, or by 0.3 for an early metal's d and 0.7 for a metal's p."}, "notes": ["Our DFT code projects the states on free atoms' orbitals, made orthogonal by Löwdin's method, and our own script averages over energy, so counts and shares are approximate.", "A shell's centre is the mean energy of the middle 80% of its filled states, over all its element's atoms, and its marks are the means around their 10% and 90% points. Its count includes its share of the bonds, so a formally empty shell has one too.", "Energies are from the valence-band top, and states are counted down to −17 eV. A shell may have gaps between its marks, so its centre is a mean and needn't be a level. Weight in a distant band can pull a mark far out, and the centre too.", "The shares of the highest filled and the lowest empty state are means over any states that are degenerate with them. Those within 0.3 eV can differ, since a flatter band nearby can outweigh that state.", "The rest of the states lies in shells that aren't named, such as most elements' outer s, or in no orbital, as between the atoms. Most metals' empty p shells aren't projected on, so their neighbours' counts and shares take in part of that weight.", "The empty d shell of Cs isn't projected on, so the other atoms' shares take in part of that weight.", "These states are calculated without spin–orbit coupling, which would split Cs 5p, Rb 4p, Ta 5d and Te 5p.", "The remaining notes are on the crystal's structure and ground state.", "The gap in r²SCAN+rVV10 is typically 20 to 30% too narrow, by our tests.", "With spin–orbit coupling a gap in r²SCAN+rVV10 is usually too narrow, so it needn't be nearer the real one than the gap without."], "structure": {"cell": {"a": 9.1, "c": 8.7}, "sites": [["Cs", "4c", 0, 0.5, 0], ["Rb", "2a", 0, 0, 0], ["Ta", "2b", 0, 0, 0.5], ["Te", "8i", 0.1664, 0.1664, 0.3261]], "relaxed_in": "r²SCAN+rVV10", "starting_structure": "a calculated one from the Open Quantum Materials Database"}, "values": {"filled_shells": {"Cs 5p": {"electrons_per_atom": 6.0, "centre_eV": -8.24, "lower_mark_eV": -8.6, "upper_mark_eV": -8.0}, "Rb 4p": {"electrons_per_atom": 6.0, "centre_eV": -10.99, "lower_mark_eV": -11.0, "upper_mark_eV": -10.6}, "Ta 5d": {"electrons_per_atom": 3.7, "centre_eV": -1.69, "lower_mark_eV": null, "upper_mark_eV": -1.2}, "Te 5s": {"electrons_per_atom": 1.8, "centre_eV": -9.86, "lower_mark_eV": -10.4, "upper_mark_eV": -8.5}, "Te 5p": {"electrons_per_atom": 4.8, "centre_eV": -1.22, "lower_mark_eV": -2.3, "upper_mark_eV": -0.3}}, "shares_within_0.3_eV_of_the_valence_band_top_percent": {"Te 5p": 95, "Ta 5d": 1, "the rest": 4}, "shares_within_0.3_eV_of_the_conduction_band_bottom_percent": {"Ta 5d": 62, "Te 5p": 15, "Te 5s": 1, "the rest": 22}, "shares_of_the_highest_filled_state_percent": {"Te 5p": 98, "the rest": 2}, "shares_of_the_lowest_empty_state_percent": {"Ta 5d": 65, "Te 5p": 8, "the rest": 27}}, "ground_state": {"method": "r²SCAN+rVV10", "program": "our DFT code", "energy_above_hull_meV_per_atom": 55, "magnetic_order": "none"}, "notes_on_the_results": {"notes": ["Part of Ta 5d lies far down, among the s bands, which pull its lower mark down to −5.1 eV, so that isn't given as a value.", "The highest energy at which Cs 5p holds most of the states is −7.99 eV, and the next band begins 5.00 eV above that. The highest energy at which Rb 4p holds most of the states is −10.94 eV, and the next band begins 0.50 eV above that."]}, "run_times": {"this_property": ["Our DFT code, r²SCAN+rVV10 single point with density of states (8 atoms, 4×4×4 k-mesh, 9×9×9 k-mesh for the density of states): 26 s on 16 vCPUs (AMD EPYC)."]}}